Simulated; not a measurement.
{"formula": "K3Sb2Cl9", "space_group": "P-3m1", "property": "Bader charges", "method": {"name": "r²SCAN+rVV10, with Bader's analysis of the density", "program": "our DFT code", "known_error": "In our tests on over 100 crystals, our DFT code's and VASP's mean charges of an element differed by 0.01 e in the median, and by about 0.3 e at most, in perchlorates, where our DFT code's match a calculation with all the electrons."}, "notes": ["Sites are numbered by element in the order of the structure's list, and are given only where an element's atoms differ by 0.05 e or more.", "A Bader charge is not an oxidation state: in a salt it's usually smaller, and in an alloy it also counts how the atoms share the space.", "Our own script averages the atoms' charges, and gives any maximum of the density on a bond between two like atoms of a non-metal or metalloid to those atoms.", "The values leave out spin–orbit coupling.", "The remaining notes are on the crystal's structure and ground state.", "The gap of a halide in r²SCAN+rVV10 is typically 25 to 35% too narrow, by our tests.", "With spin–orbit coupling a gap in r²SCAN+rVV10 is usually too narrow, so it needn't be nearer the real one than the gap without."], "caution": "The crystal's structure or ground state is in some doubt; see the notes after the results.", "values": {"mean_charges_e": {"K": 0.91, "Sb": 1.68, "Cl": -0.68}, "charges_of_unlike_sites_e": {"Cl1": -0.72, "Cl2": -0.66}, "mean_basin_volumes_Å3": {"K": 25.0, "Sb": 17.8, "Cl": 34.4}}, "structure": {"cell": {"a": 7.291, "c": 9.137}, "sites": [["K", "1a", 0, 0, 0], ["K", "2d", "1/3", "2/3", 0.349], ["Sb", "2d", "1/3", "2/3", 0.8065], ["Cl", "3e", 0.5, 0, 0], ["Cl", "6i", 0.1674, 0.8326, 0.6559]], "relaxed_in": "r²SCAN+rVV10", "starting_structure": "a calculated one from the Open Quantum Materials Database"}, "ground_state": {"method": "r²SCAN+rVV10", "program": "our DFT code", "energy_above_hull_meV_per_atom": 55, "magnetic_order": "none"}, "notes_on_the_results": {"notes": ["The remaining notes are on the crystal's structure and ground state.", "Another structure of this formula, one built by analogy in space group P321, lies 10 meV per atom below the crystal."]}, "run_times": {"this_property": ["Our DFT code, r²SCAN+rVV10 single point with Bader charges (14 atoms, 100 k-points): 27 s on 4 vCPUs (Intel Xeon)."]}}